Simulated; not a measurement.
{"formula": "Ca3Zn8In3", "space_group": "Immm", "property": "plasma frequency and Fermi velocity", "method": {"name": "r²SCAN", "program": "The DFT code and BoltzTraP2 26.3.1", "known_error": "In our tests on 28 metals, its plasma frequencies missed the measured ones by 13% in the median and were mostly too high, most of all in the magnets Fe and FeSn, at 1.7 and 2.6 times the measured."}, "notes": ["BoltzTraP2 interpolated the bands from 2236 irreducible k-points. The sums over the Fermi surface are at 300 K, without spin–orbit coupling. The plasma frequency is Drude's, unscreened. All electrons are taken to have one mean free path λ, which isn't calculated. Correlations that make electrons heavier are left out."], "structure": {"cell": {"a": 4.379, "b": 9.8, "c": 13.222}, "sites": [["Ca", "2a", 0, 0, 0], ["Ca", "4i", 0, 0, 0.302], ["Zn", "8l", 0, 0.2654, 0.151], ["Zn", "8l", 0, 0.3711, 0.3307], ["In", "2d", 0.5, 0, 0.5], ["In", "4h", 0, 0.2199, 0.5]], "relaxed_in": "r²SCAN", "starting_structure": "a calculated one from the Alexandria database"}, "values": {"plasma_frequency_eV": 4.68, "rms_fermi_velocity_1e5_m_per_s": 6.56, "resistivity_times_mean_free_path_1e-16_ohm_m2": 16.1, "lowest_plasma_frequency_eV": 4.14, "highest_plasma_frequency_eV": 5.51, "resistivity_times_mean_free_path_along_best_axis_1e-16_ohm_m2": 11.8, "resistivity_times_mean_free_path_along_worst_axis_1e-16_ohm_m2": 19.9}, "ground_state": {"method": "r²SCAN", "program": "dft", "energy_above_hull_meV_per_atom": 58, "magnetic_order": "none"}, "notes_on_the_results": {"notes": ["The plasma frequency is 5.51 eV along a, 4.28 along b and 4.14 along c, with a root mean square of 4.68. On their own k-mesh, these sums have 0.40 states per eV and atom at the Fermi level.", "The resistivity times λ is 11.8 × 10⁻¹⁶ Ω m² along a, 19.3 along b and 19.9 along c, with a harmonic mean of 16.1."]}, "run_times": {"this_property": ["r²SCAN single point with band energies, 9 runs (14 atoms, 160 k-points): from 12 s (bands at 54 k-points) to 1.7 min (bands at 2,236 k-points) on 16 vCPUs (AMD EPYC), summing to 5.8 min.", "BoltzTraP2, band interpolation and Boltzmann transport, 5 runs (14 atoms, 8 bands): from 4 s (54 irreducible k-points) to 29 s (2,236 irreducible k-points) on 4 vCPUs (AMD EPYC), summing to 55 s.", "Together these used 97 vCPU-minutes."]}}